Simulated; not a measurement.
{"formula": "CeMnON", "space_group": "Pmc2_1", "property": "magnetic ground state among collinear orders", "method": {"name": "r²SCAN", "program": "dft", "known_error": "On compounds of Ce, Yb and the actinides in our tests, it told rightly whether a magnet has a net moment or is an antiferromagnet in 29 of 41, and gave moments to 30 of 43 that have no magnetic order. Its competing phases and elements may have used any of our builds. Put on one zero, their energies agreed within 0.13 meV per atom in nine of ten, but about one magnetic run in fifty ended in another state."}, "notes": ["The moments are spins alone, and a site's is that within a sphere whose radius is about 0.4 of its atom's shortest bond.", "r²SCAN leaves the 4f electron of trivalent Ce at the Fermi level, which can make an insulator a metal. A partly filled 4f shell has several states in r²SCAN, and a calculation can end in one that is up to 0.1 eV per atom above the lowest.", "Beside the open 4f shell of trivalent Ce, Eu or Yb, the gap in r²SCAN usually opens at the 4f levels, and was 4 to 8 times too narrow in our tests on five oxides.", "The moment on Ce is the spin alone, without the orbital moment, which opposes the spin and is usually larger."], "caution": "Some of these results are doubtful; see the notes after them.", "structure": {"cell": {"a": 3.551, "b": 5.604, "c": 5.84}, "sites": [["Ce", "2a", 0, 0.2154, 0], ["Mn", "2b", 0.5, 0.2422, 0.4706], ["O", "2a", 0, 0.3908, 0.3864], ["N", "2b", 0.5, 0.0338, 0.7459]], "relaxed_in": "r²SCAN", "starting_structure": "a calculated one from the Open Quantum Materials Database"}, "values": {"magnetic_order": "antiferromagnetic", "kind_of_order_is_decided_in_this_method": true, "net_moment_μB_per_formula_unit": 0.0, "site_moments_μB": {"Ce": [0.79, -0.79], "Mn": [3.5, -3.5]}, "list_of_orders": [{"order": "the ground state's order (spins opposed in all of the Mn–Mn pairs at 3.57 Å, all at 4.06 Å, none at 4.13 Å and none of the Ce–Ce pairs at 3.82 Å)", "energy_meV_per_magnetic_atom": -104}, {"order": "spins opposed in all of the Mn–Mn pairs at 3.57 Å, all at 4.06 Å, none at 4.13 Å and all of the Ce–Ce pairs at 3.82 Å", "energy_meV_per_magnetic_atom": -103}, {"order": "spins opposed in all of the Mn–Mn pairs at 3.57 Å, all at 4.06 Å, all at 4.13 Å and none of the Ce–Ce pairs at 3.82 Å", "energy_meV_per_magnetic_atom": -100}, {"order": "Ce opposed to Mn", "energy_meV_per_magnetic_atom": -15.2}, {"order": "parallel spins", "energy_meV_per_magnetic_atom": 0}]}, "ground_state": {"method": "r²SCAN", "program": "dft", "energy_above_hull_meV_per_atom": 243}, "notes_on_the_results": {"notes": ["By their coarse meshes of k-points, the list's energies can be several meV off.", "Mn spins are opposed in all of the Mn–Mn pairs at 3.55 Å and in all at 3.99 Å. Ce spins are opposed in all of the Ce–Ce pairs at 3.55 Å and in none at 3.79 Å. The spins form (110) layers 1.4 to 1.6 Å apart, two up and two down. The pairs of Mn spins that N bridges at over 140° are Mn–N–Mn at 3.99 Å (166°), all opposed.", "This is the lowest state found from 20 collinear starts. The list's distances and energies, per Ce or Mn atom, are from rougher runs with fewer k-points, on the structure relaxed from parallel spins. With the two compared states relaxed and with the full k-points, this state lies 118 meV per Ce or Mn atom below parallel spins. The list leaves out further states, from −99 up."]}}